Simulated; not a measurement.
{"material": "amorphous Sb₁₁Ge₆Se₇₃Te₁₀", "family": "infrared chalcogenide glasses", "design": {"base": "Se", "second": "Te", "second_percent": 10, "third": "Sb", "third_percent": 11, "fourth": "Ge", "fourth_percent": 6}, "nominal_atomic_percent": {"Ge": 6.0, "Sb": 11.0, "Se": 73.0, "Te": 10.0}, "method": "A learned potential (a NEP) cooled 6 melts of about 100 atoms (starting temperature 1200 K) at 0.7 K/ps, under 0.3 GPa, and another, PET-MAD, annealed them. r²SCAN+rVV10 then relaxed each glass's atoms and volume at 0 K. The melts were cooled under a load, which was chosen to bring six trial glasses near their measured densities. So fast a quench leaves more disorder than a real glass has, and the composition may really crystallise or unmix. The cells were relaxed in r²SCAN+rVV10 at one k-point, without spin, first by VASP and then more tightly by our DFT code, which moved a cell's atoms by up to 1.85 Å. The density, the neighbours, the spectrum and HSE06's levels are our DFT code's, of the cells as it left them. The moduli, the formation energy and any dielectric constant are VASP's, of the cells as VASP had left them. A cell counts as relaxed if no force is over 0.15 eV/Å. A learned potential proposes how the ions follow a strain or a field, and directions in which it slides are pinned. That can leave one cell's modulus a fifth too high. The moduli are Voigt's averages, an upper bound. Neighbours are counted within 0.4 Å of the sum of their covalent radii but not across four-membered rings, and their means are over the atoms. The mean bond length averages each kind of bond's median. The formation energy is from the elements' crystals and molecules, whose runs had their own cutoff and k-meshes, with no correction. The electrons' responses are plain r²SCAN's. The spectrum is our DFT code's, of independent electrons on a 2×2×2 mesh, with the empty bands raised by HSE06's shift. Tauc's line is fitted where α is 100,000 to 400,000 per cm. The index is at 1550 nm, from that spectrum alone. The index leaves out the defects' absorption, below the Tauc gap or under 0.25 eV in r²SCAN. From that cut up to the foot of the range of Tauc's fit, or to 0.2 eV above the cut if that is higher, ε₂ is capped by a curve of Tauc's form, (1 − cut/E)², which is scaled to meet the spectrum there, so that ε₂ falls to zero with no step. That shape is a choice. The index's standard error holds the cut and the cap still. A nearly gapless cell's index can be a fifth from the others'. In plain r²SCAN the mean gap of the cells is 0.56 eV at Γ, but 0.44 eV on the spectrum's mesh, so a gap at Γ can overstate a cell's band gap.", "check_against_measurements": {"summary": "Against measurements on chalcogenide films and glasses, this method's mean error, and its root-mean-square error in a change, were: density 3% low and 4% (32 cases, and 1 with no value); Young's modulus 14% low and 20% (32 cases); index 7% high and 11% (18 cases); dielectric constant κ 4% high and 24% (8 cases, and 2 with no value); Tauc gap 22% low and 29% (27 cases). Over amorphous materials of all sorts, they were 1% high and 2% for 50 bond lengths, and 1% high and 13% for 53 coordination numbers. Between like materials the Tauc gap did no better than predicting no change. There were too few cases to judge dielectric constant κ. No formation energy or thermal conductivity was compared. The check didn't have the cap on the spectrum, or our DFT code's relaxation, spectra and levels, so the errors with those are untested.", "properties": {"density": {"bar": "met", "least_change_taken_as_resolved": "10%"}, "Young's modulus": {"bar": "missed, with an error in a change of 20%, against a bar of 13% and 44% for predicting no change", "least_change_taken_as_resolved": "22%"}, "refractive index": {"bar": "missed, with an error in a change of 11%, against a bar of 3.5% and 22% for predicting no change", "least_change_taken_as_resolved": "13%"}, "mean bond length": {"bar": "missed, with an error in a change of 2.7% among films, against a bar of 2% and 22% for predicting no change", "least_change_taken_as_resolved": "4%"}, "mean coordination number": {"bar": "missed, with an error in a change of 13% (15% among films), against a bar of 10% and 69% for predicting no change", "least_change_taken_as_resolved": "17%"}}, "failed": {"Tauc gap, between like materials": "an error in a change of 29%, against a bar of 9% and 24% for predicting no change"}}, "density_g_per_cm3": {"mean": 4.683, "standard_error": 0.026, "cells": 6}, "youngs_modulus_gpa": null, "refractive_index": {"mean": 2.97, "standard_error": 0.025, "cells": 6}, "static_dielectric_constant": {"mean": 17.311, "standard_error": 1.391, "cells": 2}, "tauc_gap_ev": {"mean": 1.258, "standard_error": 0.036, "cells": 6}, "mean_coordination": {"mean": 2.294, "standard_error": 0.013, "cells": 6}, "mean_bond_length_angstrom": {"mean": 2.49, "standard_error": 0.003, "cells": 6}, "formation_energy_ev_per_atom": {"mean": -0.029, "standard_error": 0.003, "cells": 6}, "reuss_lower_bound_on_youngs_modulus_gpa": null, "neighbours": {"Ge": {"Se": {"number": 4.0, "median_distance_angstrom": 2.379}}, "Sb": {"Se": {"number": 3.152, "median_distance_angstrom": 2.627}, "Te": {"number": 0.076, "median_distance_angstrom": 2.875}}, "Se": {"Ge": {"number": 0.33, "median_distance_angstrom": 2.379}, "Sb": {"number": 0.476, "median_distance_angstrom": 2.627}, "Se": {"number": 0.947, "median_distance_angstrom": 2.361}, "Te": {"number": 0.263, "median_distance_angstrom": 2.579}}, "Te": {"Sb": {"number": 0.083, "median_distance_angstrom": 2.875}, "Se": {"number": 1.917, "median_distance_angstrom": 2.579}, "Te": {"number": 0.267, "median_distance_angstrom": 2.764}}}, "spectrum": {"note": "Near and below the gap it includes the defect states that so fast a quench leaves. There one cell's transition can dominate, and so coarse a mesh can exaggerate it.", "photon_energy_ev": [0.3, 0.8, 1.3, 1.8, 2.3, 2.8, 3.3, 3.8, 4.3], "epsilon_2": [0.0, 3.074, 1.012, 2.799, 6.103, 8.565, 9.697, 9.958, 9.041]}, "each_cells_hse06_gap_between_levels_at_gamma_ev": [0.69, 0.984, 0.396, 1.449, 0.792, 0.571], "hse06_shift_of_the_spectrum_ev": 0.443, "each_cells_refractive_index": [3.009, 3.054, 2.978, 2.928, 2.974, 2.877], "notes_on_the_results": {"why_null": "Values of youngs_modulus_gpa and reuss_lower_bound_on_youngs_modulus_gpa that aren't known to be sound are left out.", "remarks": ["Cell 3 gave no response to a field. As VASP had left it, its gap in r²SCAN is under 0.25 eV, which is too narrow for a finite field.", "Cell 4 gave no response to a field. The electrons didn't reach self-consistency.", "HSE06's highest filled and lowest empty levels at Γ may be a defect's.", "HSE06's shift is how much further apart it puts the six levels on each side of the gap, on average, than r²SCAN does.", "Tauc's line is fitted to the cells' mean r²SCAN spectrum of independent electrons, raised by HSE06's shift, where α is 100,000 to 400,000 cm⁻¹.", "The cells that have a spectrum have a mean density of 4.683 g/cm³.", "The index depends on the place and the shape of its cut. With a linear ramp from 0.2 eV below the cut to 0.2 eV above it, in place of the cap, it would be 2.999."]}, "run_times": ["melt and quench on a learned NEP in LAMMPS, and an anneal on PET-MAD-S 1.6, 6 runs (97 to 102 atoms): 1,037 to 1,160 s each on 4 vCPUs (AMD EPYC).", "r²SCAN+rVV10 relaxation in our DFT code, 6 runs (97 to 102 atoms): 96 to 318 s each on 8 vCPUs (AMD EPYC).", "r²SCAN optical spectrum and HSE06 levels in our DFT code, 6 runs (97 to 102 atoms): 132 to 186 s each on 16 vCPUs (AMD EPYC, Intel Xeon)."]}